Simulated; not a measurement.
{"formula": "Pd6AlSn", "space_group": "P4/mmm", "property": "plasma frequency and Fermi velocity", "method": {"name": "r²SCAN", "program": "The DFT code and BoltzTraP2 26.3.1", "known_error": "In our tests on 28 metals, its plasma frequencies missed the measured ones by 13% in the median and were mostly too high, most of all in the magnets Fe and FeSn, at 1.7 and 2.6 times the measured."}, "notes": ["BoltzTraP2 interpolated the bands from 405 irreducible k-points. The sums over the Fermi surface are at 300 K, without spin–orbit coupling. The plasma frequency is Drude's, unscreened. All electrons are taken to have one mean free path λ, which isn't calculated. Correlations that make electrons heavier are left out."], "values": {"plasma_frequency_eV": 4.03, "rms_fermi_velocity_1e5_m_per_s": 3.8, "resistivity_times_mean_free_path_1e-16_ohm_m2": 13.2, "lowest_plasma_frequency_eV": 3.99, "highest_plasma_frequency_eV": 4.12, "resistivity_times_mean_free_path_along_best_axis_1e-16_ohm_m2": 12.2, "resistivity_times_mean_free_path_along_worst_axis_1e-16_ohm_m2": 13.8}, "structure": {"cell": {"a": 3.951, "c": 7.827}, "sites": [["Pd", "1a", 0, 0, 0], ["Pd", "1b", 0, 0, 0.5], ["Pd", "4i", 0, 0.5, 0.2398], ["Al", "1c", 0.5, 0.5, 0], ["Sn", "1d", 0.5, 0.5, 0.5]], "relaxed_in": "r²SCAN", "starting_structure": "a calculated one from the Alexandria database"}, "ground_state": {"method": "r²SCAN", "program": "dft", "energy_above_hull_meV_per_atom": 32, "magnetic_order": "none"}, "notes_on_the_results": {"notes": ["The plasma frequency is 3.99 eV in the ab plane and 4.12 along c, with a root mean square of 4.03. On their own k-mesh, these sums have 0.66 states per eV and atom at the Fermi level.", "The resistivity times λ is 13.8 × 10⁻¹⁶ Ω m² in the ab plane and 12.2 along c, with a harmonic mean of 13.2."]}, "run_times": {"this_property": ["r²SCAN single point with band energies, 2 runs (8 atoms, 384 k-points): 16 s (bands at 72 k-points) and 19 s (bands at 168 k-points) on 4 vCPUs (AMD EPYC).", "r²SCAN single point with band energies, 3 runs (8 atoms, 384 k-points): from 10 s (bands at 405 k-points) to 15 s (bands at 320 k-points) on 16 vCPUs (AMD EPYC), summing to 37 s.", "BoltzTraP2, band interpolation and Boltzmann transport, 3 runs (8 atoms, 8 bands): from 5 s (72 irreducible k-points) to 6 s (405 irreducible k-points) on 4 vCPUs (Intel Xeon), summing to 17 s.", "Together these used 13 vCPU-minutes."]}}